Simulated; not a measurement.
{"formula": "Ba2ZnPuS5", "space_group": "Cmc2_1", "property": "Bader charges", "method": {"name": "r²SCAN+rVV10, with Bader's analysis of the density", "program": "our DFT code", "known_error": "In our tests on over 100 crystals, our DFT code's and VASP's mean charges of an element differed by 0.01 e in the median, and by about 0.3 e at most, in perchlorates, where our DFT code's match a calculation with all the electrons."}, "notes": ["Sites are numbered by element in the order of the structure's list, and are given only where an element's atoms differ by 0.05 e or more.", "A Bader charge is not an oxidation state: in a salt it's usually smaller, and in an alloy it also counts how the atoms share the space.", "Our own script averages the atoms' charges, and gives any maximum of the density on a bond between two like atoms of a non-metal or metalloid to those atoms.", "The values leave out spin–orbit coupling.", "The remaining notes are on the crystal's structure and ground state.", "A partly filled 5f shell has several states in r²SCAN, and a calculation can end in one that is up to 0.1 eV per atom above the lowest, with another gap and another ranking of the magnetic orders.", "r²SCAN puts the filled 5f levels of plutonium too high and the empty ones too low, so the real gap may be much wider than r²SCAN's.", "With spin–orbit coupling a gap in r²SCAN+rVV10 is usually too narrow, so it needn't be nearer the real one than the gap without.", "r²SCAN+rVV10 can choose the wrong magnetic order, or give one to a crystal that really has none."], "caution": "The crystal's structure or ground state is in some doubt; see the notes after the results.", "values": {"mean_charges_e": {"Ba": 1.49, "Zn": 0.9, "Pu": 1.94, "S": -1.16}, "charges_of_unlike_sites_e": {"S1": -1.03, "S2": -1.18, "S3": -1.16, "S4": -1.21, "S5": -1.22}, "mean_basin_volumes_Å3": {"Ba": 25.9, "Zn": 13.4, "Pu": 18.8, "S": 29.7}}, "structure": {"cell": {"a": 4.121, "b": 17.729, "c": 12.725}, "sites": [["Ba", "4a", 0, 0.1123, 0], ["Ba", "4a", 0, 0.1245, 0.3664], ["Zn", "4a", 0, 0.4444, 0.2545], ["Pu", "4a", 0, 0.2008, 0.6692], ["S", "4a", 0, 0.0482, 0.6584], ["S", "4a", 0, 0.2936, 0.031], ["S", "4a", 0, 0.3103, 0.311], ["S", "4a", 0, 0.3477, 0.6807], ["S", "4a", 0, 0.5016, 0.4128]], "relaxed_in": "r²SCAN+rVV10", "starting_structure": "a calculated one from the Alexandria database"}, "ground_state": {"method": "r²SCAN+rVV10", "program": "our DFT code", "energy_above_hull_meV_per_atom": 5, "magnetic_order": "ferromagnetic"}, "notes_on_the_results": {"notes": ["The remaining notes are on the crystal's structure and ground state.", "The ground state's moments on plutonium are the spins alone, without the orbital moments that spin–orbit coupling brings. The real moments on plutonium, and their order, may be quite different, or they may vanish."]}, "run_times": {"this_property": ["Our DFT code, r²SCAN+rVV10 single point with Bader charges (18 atoms, 120 k-points, spin-polarised): 2.8 min on 16 vCPUs (Intel Xeon)."]}}